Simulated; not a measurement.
{"formula": "Y5Al4", "space_group": "P2_1/c", "property": "electric field gradients and quadrupole couplings", "method": {"name": "r²SCAN", "program": "dft", "known_error": "In our tests on 74 crystals, 83 quadrupole couplings of various elements lay typically 10% from the measured ones, and within 25% four times in five, though small ones can be far off."}, "notes": ["The gradients are for atoms at rest. Vzz is the tensor's principal value of largest size. A coupling is the size of eQVzz/h, for the isotope's tabulated quadrupole moment Q (Stone, IAEA, INDC(NDS)-0833, 2021). A site's number counts its element's sites in the structure's order."], "caution": "Some of these results are doubtful; see the notes after them.", "structure": {"cell": {"a": 8.074, "b": 8.117, "c": 7.621, "beta": 106.95}, "sites": [["Y", "2a", 0, 0, 0], ["Y", "4e", 0.2583, 0.1807, 0.7516], ["Y", "4e", 0.3064, 0.682, 0.9255], ["Al", "4e", 0.0115, 0.6203, 0.1197], ["Al", "4e", 0.4214, 0.0259, 0.1325]], "relaxed_in": "r²SCAN", "starting_structure": "a calculated one from the Open Quantum Materials Database"}, "values": {"sites": {"Y1": {"Vzz_1e21_V_per_m2": 2.41, "asymmetry": 0.32}, "Y2": {"Vzz_1e21_V_per_m2": -3.08, "asymmetry": 0.29}, "Y3": {"Vzz_1e21_V_per_m2": 3.06, "asymmetry": 0.82}, "Al1": {"Vzz_1e21_V_per_m2": -0.88, "asymmetry": 0.64, "Vzz_axis": "at 75° to its shortest bond (to Al)", "isotope": "27Al", "quadrupole_coupling_size_MHz": 3.13, "highest_NQR_line_MHz": 0.88}, "Al2": {"Vzz_1e21_V_per_m2": -1.15, "asymmetry": 0.63, "Vzz_axis": "at 79° to its shortest bond (to Al)", "isotope": "27Al", "quadrupole_coupling_size_MHz": 4.08, "highest_NQR_line_MHz": 1.15}}}, "ground_state": {"method": "r²SCAN", "program": "dft", "energy_above_hull_meV_per_atom": 44, "magnetic_order": "none"}, "notes_on_the_results": {"notes": ["By Löwdin's projections, Al1's p orbital along the axis of Vzz holds 0.92 electrons, and the two across it 0.86 each on average; Al2's p orbital along the axis of Vzz holds 0.93 electrons, and the two across it 0.86 each on average. These counts move charge from anions to cations, so they compare only between sites with like neighbours, and to about 0.03 electron. In our tests an imbalance of under 0.2 electron followed the gradient poorly.", "At Y1, Y2 and Y3, a coarser mesh of k-points may change the gradient by up to a quarter, or by 0.04 × 10²¹ V/m² where it is small.", "Where the asymmetry is near 1, Vzz's sign and axis say little.", "The remaining notes are on the crystal's structure and ground state.", "Another structure of this formula, one from Alexandria in space group C2/m, lies 24 meV per atom below the crystal."]}, "run_times": {"this_property": ["r²SCAN single point with electric field gradients, 2 runs (18 atoms): 16 s (192 k-points) and 25 s (392 k-points) on 16 vCPUs (AMD EPYC).", "r²SCAN single point (18 atoms, 192 k-points): 20 s on 16 vCPUs (AMD EPYC).", "Together these used 16 vCPU-minutes."]}}